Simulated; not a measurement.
{"formula": "Ni5SiP", "space_group": "P4/mmm", "property": "optical response and colour of a metal", "method": {"name": "r²SCAN", "program": "dft", "known_error": "In our tests on 21 metals, its reflectance near 633 nm missed the measured one by 4 percentage points in the median, but by 19 to 28 in copper, TiN and AuAl₂, and in an earlier test by 38 in VN."}, "notes": ["The spectrum is that of independent particles, without local fields or spin–orbit coupling. The free electrons' damping isn't calculated, but taken as 0.1 eV. The transitions between bands are smeared by 0.1 eV, and their lifetimes, which would smooth peaks and dips, are left out.", "A reflectance is a flat surface's at normal incidence, and the colour is that of its mirror reflection in daylight. They and ε are means over polarisations. The film is free-standing and has that mean ε, and the sunlight is AM1.5G. The sphere is far smaller than the wavelength, and a value for a range is a mean over photon energy.", "The lowest plasmon is taken as the first energy at which ε₁ rises through zero with an ε₂ under 2, or under 5 if that zero is sharp. The strongest peak of energy loss can lie far higher. Over 8 eV ε₁ often grazes zero, so the plasmon can be many eV wide, and another zero could have counted. Its energy hasn't been tested against measurement."], "values": {"unscreened_plasma_energy_of_free_electrons_eV": 3.74, "polarisation_of_plasmon_and_onset": "none, as they are those of the mean ε", "lowest_plasmon_eV": 20.99, "interband_onset_eV": null, "reflectance_percent": {"450 nm": 53, "550 nm": 59, "633 nm": 61, "650 nm": 62}, "permittivity_at_633_nm": {"ε1": -6.1, "ε2": 20}, "interband_ε2": {"0.5 eV": 43, "0.75 eV": 29, "1 eV": 55, "1.25 eV": 48, "1.5 eV": 38, "2 eV": 19, "3 eV": 8.2, "5 eV": 7.4}, "plasmonic_quality_−ε1/ε2_at_633_nm": 0.31, "colour_CIELAB": {"L*": 81, "a*": -1, "b*": 5, "C*": 5}, "sunlight_absorbed_by_an_opaque_piece_percent": 39, "daylight_through_a_10_nm_film_percent": 24, "width_of_hyperbolic_range_eV": 0.0, "absorption_of_a_small_sphere_in_water_um2_per_um3": {"400 to 700 nm": 20, "700 to 1350 nm": 3.6}, "mean_interband_ε2_from_800_to_2500_nm": 42}, "structure": {"cell": {"a": 3.562, "c": 6.021}, "sites": [["Ni", "1a", 0, 0, 0], ["Ni", "4i", 0, 0.5, 0.2799], ["Si", "1c", 0.5, 0.5, 0], ["P", "1b", 0, 0, 0.5]], "relaxed_in": "r²SCAN", "starting_structure": "a calculated one from the Alexandria database"}, "ground_state": {"method": "r²SCAN", "program": "dft", "energy_above_hull_meV_per_atom": 0, "magnetic_order": "none"}, "notes_on_the_results": {"notes": ["The free electrons' plasma energy is 3.74 eV (3.7 across c and 3.8 along c). The mean ε₁ first rises through zero at 0.65 eV, but with an ε₂ of 37 that is too damped to count as a plasmon. The lowest zero that is sharp, or has little loss, is the plasmon at 20.99 eV.", "Up to 8 eV, the mean ε₂ of the transitions between bands has a local peak of 52 at 1.1 eV. It is already over 1 at 0.3 eV, the lowest energy that is looked at, so no onset is given. A clear window, in which it stays under 1 just above the plasmon, is looked for only where the plasmon lies under 5 eV.", "At 633 nm, depending on the polarisation, it reflects 63% across c and 58% along c, a contrast of 5 points.", "The absorption of a small sphere of it in water has no strong, clear peak between 0.5 and 5 eV, but rises to 49 μm² per μm³ by 5 eV. The sphere's plasmon needs ε₁ near −3.5 and a small ε₂.", "From 3.13 eV to 3.68 eV, ε₁ is negative for one polarisation and positive for another, and that is the widest of several such stretches. But to count as hyperbolic it has to be larger in size than ε₂ in both, and no such range is 0.05 eV wide. Within that stretch it comes nearest at 3.29 eV, where ε is 1.2 + 8.2i across c and −1.3 + 8.5i along c."]}, "run_times": {"this_property": ["r²SCAN single point with independent-particle optics (7 atoms, 720 k-points, 51 empty bands): 24 min on 4 vCPUs (AMD EPYC)."]}}